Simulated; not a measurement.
{"series": "on α-cristobalite SiO₂(101) with 4.9 single silanols per nm²: MMe(NMe₂)₃ binds at O–H and loses NMe₂ as HNMe₂", "what_changes": "the central atom M", "about": "These values are gathered from the members' own records, and the series may have further members that aren't given here. A pair of members is compared in the methods that have both. The methods disagree on it if two put it in opposite orders, each by more than any stated margin, and it's otherwise too close to tell if one is within that margin. Signs are counted likewise. A percentage is null where the mean size is within the margin. Agreement between methods doesn't show that they're right.", "quantities": [{"quantity": "the barrier from the lowest earlier minimum on the surface to the saddle, in eV", "methods_and_checks": ["Plane-wave PAW DFT on slabs in VASP 6.6.1, with no zero-point terms. A learned potential proposed the structures, r²SCAN+rVV10 converged them, and any other method is a single point on those. This sort of step missed our check against measurements. Against 4 measured apparent activation energies, of silanes with silica's OH and of water with Al–CH₃, with zero-point terms added, r²SCAN+rVV10 was off by 0.27 eV on average (31% of their mean size), and too low in 2. On the same structures the error was 0.26 eV (30%) in HSE06-D3(BJ), 0.28 eV (33%) in rev-vdW-DF2, 0.48 eV (56%) in RPBE. Of 5 differences over 0.3 eV between those cases, r²SCAN+rVV10 had the right sign in 3, and was off by 0.45 eV (55%) on average. One reference was measured in supercritical CO₂, and one is our slope through two measured rates. No barrier of a metal precursor, or on a nitride, was checked. As a rough test of energies, one molecule's ligand exchanges in r²SCAN+rVV10 released this share of a whole cycle's measured heat, which includes the film's condensation: 72% for Al₂O₃. These checks, and any counts of repeated searches, are from calculations in our DFT code, another code. On our DFT code's structures for 81 cases, VASP's barriers and energies differed from that code's by a mean 0.016 eV in r²SCAN+rVV10 (1.4% of their mean size), by 0.009 eV or less in HSE06-D3(BJ) and RPBE (under 1%), and by 0.031 eV in rev-vdW-DF2 (3%). In the 38 quickest of 64 cases that were repeated whole, r²SCAN+rVV10's values differed by a median 0.013 eV (1%). But three of those searches ended with another path or site, and had values up to fourfold, or 1.5 eV, apart. RPBE has no dispersion term, so can put a state that dispersion binds, as it does a large adsorbed molecule, far too high. The methods' agreement is therefore also counted without it. A value “on a cluster” is a hybrid's on the slab, corrected to the named method on a cluster that is cut from it, and so isn't independent of that hybrid's."], "members": [{"member": "Si", "r²SCAN+rVV10": 0.61, "HSE06-D3(BJ)": 0.71, "rev-vdW-DF2": 0.62, "RPBE": 0.94, "ωB97M-V on a cluster": 0.63}, {"member": "Sn", "note": "Its own record lists a doubt.", "r²SCAN+rVV10": 0.04, "HSE06-D3(BJ)": 0.17, "rev-vdW-DF2": 0.08, "RPBE": 0.27, "ωB97M-V on a cluster": 0.21}], "agreement": {"margin": 0.03, "all methods but RPBE and ωB97M-V on a cluster": {"on_each_member's_sign": {"agree": 2, "disagree": 0}, "on_each_pair's_order": {"agree": 1, "disagree": 0}}, "all methods": {"on_each_member's_sign": {"agree": 2, "disagree": 0}, "on_each_pair's_order": {"agree": 1, "disagree": 0}}, "HSE06-D3(BJ) against r²SCAN+rVV10": {"on_each_member's_sign": {"agree": 2, "disagree": 0}, "on_each_pair's_order": {"agree": 1, "disagree": 0}, "mean_difference": 0.115, "mean_absolute_difference_as_percent_of_the_mean_size": 35.4, "mean_absolute_difference_in_changes_between_members_as_percent_of_their_mean_size": 5.3}, "rev-vdW-DF2 against r²SCAN+rVV10": {"on_each_member's_sign": {"agree": 2, "disagree": 0}, "on_each_pair's_order": {"agree": 1, "disagree": 0}, "mean_difference": 0.025, "mean_absolute_difference_as_percent_of_the_mean_size": 7.7, "mean_absolute_difference_in_changes_between_members_as_percent_of_their_mean_size": 5.3}, "RPBE against r²SCAN+rVV10": {"on_each_member's_sign": {"agree": 2, "disagree": 0}, "on_each_pair's_order": {"agree": 1, "disagree": 0}, "mean_difference": 0.28, "mean_absolute_difference_as_percent_of_the_mean_size": 86.2, "mean_absolute_difference_in_changes_between_members_as_percent_of_their_mean_size": 17.5}, "ωB97M-V on a cluster against r²SCAN+rVV10": {"on_each_member's_sign": {"agree": 2, "disagree": 0}, "on_each_pair's_order": {"agree": 1, "disagree": 0}, "mean_difference": 0.095, "mean_absolute_difference_as_percent_of_the_mean_size": 29.2, "mean_absolute_difference_in_changes_between_members_as_percent_of_their_mean_size": 26.3}}}, {"quantity": "the largest rise on the whole way from the reactants to the products, any desorption included, in eV", "methods_and_checks": ["Plane-wave PAW DFT on slabs in VASP 6.6.1, with no zero-point terms. A learned potential proposed the structures, r²SCAN+rVV10 converged them, and any other method is a single point on those. This sort of step missed our check against measurements. Against 4 measured apparent activation energies, of silanes with silica's OH and of water with Al–CH₃, with zero-point terms added, r²SCAN+rVV10 was off by 0.27 eV on average (31% of their mean size), and too low in 2. On the same structures the error was 0.26 eV (30%) in HSE06-D3(BJ), 0.28 eV (33%) in rev-vdW-DF2, 0.48 eV (56%) in RPBE. Of 5 differences over 0.3 eV between those cases, r²SCAN+rVV10 had the right sign in 3, and was off by 0.45 eV (55%) on average. One reference was measured in supercritical CO₂, and one is our slope through two measured rates. No barrier of a metal precursor, or on a nitride, was checked. As a rough test of energies, one molecule's ligand exchanges in r²SCAN+rVV10 released this share of a whole cycle's measured heat, which includes the film's condensation: 72% for Al₂O₃. These checks, and any counts of repeated searches, are from calculations in our DFT code, another code. On our DFT code's structures for 81 cases, VASP's barriers and energies differed from that code's by a mean 0.016 eV in r²SCAN+rVV10 (1.4% of their mean size), by 0.009 eV or less in HSE06-D3(BJ) and RPBE (under 1%), and by 0.031 eV in rev-vdW-DF2 (3%). In the 38 quickest of 64 cases that were repeated whole, r²SCAN+rVV10's values differed by a median 0.013 eV (1%). But three of those searches ended with another path or site, and had values up to fourfold, or 1.5 eV, apart. RPBE has no dispersion term, so can put a state that dispersion binds, as it does a large adsorbed molecule, far too high. The methods' agreement is therefore also counted without it. A value “on a cluster” is a hybrid's on the slab, corrected to the named method on a cluster that is cut from it, and so isn't independent of that hybrid's."], "members": [{"member": "Si", "r²SCAN+rVV10": 0.61, "HSE06-D3(BJ)": 0.71, "rev-vdW-DF2": 0.62, "RPBE": 1.08, "ωB97M-V on a cluster": 0.63}, {"member": "Sn", "note": "Its own record lists a doubt.", "r²SCAN+rVV10": 0.63, "HSE06-D3(BJ)": 0.43, "rev-vdW-DF2": 0.52, "RPBE": 0.27, "ωB97M-V on a cluster": 0.49}], "agreement": {"margin": 0.03, "all methods but RPBE and ωB97M-V on a cluster": {"on_each_member's_sign": {"agree": 2, "disagree": 0}, "on_each_pair's_order": {"agree": 0, "disagree": 0, "too_close_to_tell": 1}}, "all methods": {"on_each_member's_sign": {"agree": 2, "disagree": 0}, "on_each_pair's_order": {"agree": 0, "disagree": 0, "too_close_to_tell": 1}}, "HSE06-D3(BJ) against r²SCAN+rVV10": {"on_each_member's_sign": {"agree": 2, "disagree": 0}, "on_each_pair's_order": {"agree": 0, "disagree": 0, "too_close_to_tell": 1}, "mean_difference": -0.05, "mean_absolute_difference_as_percent_of_the_mean_size": 24.2, "mean_absolute_difference_in_changes_between_members_as_percent_of_their_mean_size": null}, "rev-vdW-DF2 against r²SCAN+rVV10": {"on_each_member's_sign": {"agree": 2, "disagree": 0}, "on_each_pair's_order": {"agree": 0, "disagree": 0, "too_close_to_tell": 1}, "mean_difference": -0.05, "mean_absolute_difference_as_percent_of_the_mean_size": 9.7, "mean_absolute_difference_in_changes_between_members_as_percent_of_their_mean_size": null}, "RPBE against r²SCAN+rVV10": {"on_each_member's_sign": {"agree": 2, "disagree": 0}, "on_each_pair's_order": {"agree": 0, "disagree": 0, "too_close_to_tell": 1}, "mean_difference": 0.055, "mean_absolute_difference_as_percent_of_the_mean_size": 66.9, "mean_absolute_difference_in_changes_between_members_as_percent_of_their_mean_size": null}, "ωB97M-V on a cluster against r²SCAN+rVV10": {"on_each_member's_sign": {"agree": 2, "disagree": 0}, "on_each_pair's_order": {"agree": 0, "disagree": 0, "too_close_to_tell": 1}, "mean_difference": -0.06, "mean_absolute_difference_as_percent_of_the_mean_size": 12.9, "mean_absolute_difference_in_changes_between_members_as_percent_of_their_mean_size": null}}}, {"quantity": "the saddle's energy from the gas, in eV", "methods_and_checks": ["Plane-wave PAW DFT on slabs in VASP 6.6.1, with no zero-point terms. A learned potential proposed the structures, r²SCAN+rVV10 converged them, and any other method is a single point on those. This sort of step missed our check against measurements. Against 4 measured apparent activation energies, of silanes with silica's OH and of water with Al–CH₃, with zero-point terms added, r²SCAN+rVV10 was off by 0.27 eV on average (31% of their mean size), and too low in 2. On the same structures the error was 0.26 eV (30%) in HSE06-D3(BJ), 0.28 eV (33%) in rev-vdW-DF2, 0.48 eV (56%) in RPBE. Of 5 differences over 0.3 eV between those cases, r²SCAN+rVV10 had the right sign in 3, and was off by 0.45 eV (55%) on average. One reference was measured in supercritical CO₂, and one is our slope through two measured rates. No barrier of a metal precursor, or on a nitride, was checked. As a rough test of energies, one molecule's ligand exchanges in r²SCAN+rVV10 released this share of a whole cycle's measured heat, which includes the film's condensation: 72% for Al₂O₃. These checks, and any counts of repeated searches, are from calculations in our DFT code, another code. On our DFT code's structures for 81 cases, VASP's barriers and energies differed from that code's by a mean 0.016 eV in r²SCAN+rVV10 (1.4% of their mean size), by 0.009 eV or less in HSE06-D3(BJ) and RPBE (under 1%), and by 0.031 eV in rev-vdW-DF2 (3%). In the 38 quickest of 64 cases that were repeated whole, r²SCAN+rVV10's values differed by a median 0.013 eV (1%). But three of those searches ended with another path or site, and had values up to fourfold, or 1.5 eV, apart. RPBE has no dispersion term, so can put a state that dispersion binds, as it does a large adsorbed molecule, far too high. The methods' agreement is therefore also counted without it. A value “on a cluster” is a hybrid's on the slab, corrected to the named method on a cluster that is cut from it, and so isn't independent of that hybrid's."], "members": [{"member": "Si", "r²SCAN+rVV10": -0.46, "HSE06-D3(BJ)": -0.35, "rev-vdW-DF2": -0.37, "RPBE": 1.08, "ωB97M-V on a cluster": -0.44}, {"member": "Sn", "note": "Its own record lists a doubt.", "r²SCAN+rVV10": -1.31, "HSE06-D3(BJ)": -1.25, "rev-vdW-DF2": -1.25, "RPBE": 0.04, "ωB97M-V on a cluster": -1.22}], "agreement": {"margin": 0.03, "all methods but RPBE and ωB97M-V on a cluster": {"on_each_member's_sign": {"agree": 2, "disagree": 0}, "on_each_pair's_order": {"agree": 1, "disagree": 0}}, "all methods": {"on_each_member's_sign": {"agree": 0, "disagree": 2}, "on_each_pair's_order": {"agree": 1, "disagree": 0}}, "HSE06-D3(BJ) against r²SCAN+rVV10": {"on_each_member's_sign": {"agree": 2, "disagree": 0}, "on_each_pair's_order": {"agree": 1, "disagree": 0}, "mean_difference": 0.085, "mean_absolute_difference_as_percent_of_the_mean_size": 9.6, "mean_absolute_difference_in_changes_between_members_as_percent_of_their_mean_size": 5.9}, "rev-vdW-DF2 against r²SCAN+rVV10": {"on_each_member's_sign": {"agree": 2, "disagree": 0}, "on_each_pair's_order": {"agree": 1, "disagree": 0}, "mean_difference": 0.075, "mean_absolute_difference_as_percent_of_the_mean_size": 8.5, "mean_absolute_difference_in_changes_between_members_as_percent_of_their_mean_size": 3.5}, "RPBE against r²SCAN+rVV10": {"on_each_member's_sign": {"agree": 0, "disagree": 2}, "on_each_pair's_order": {"agree": 1, "disagree": 0}, "mean_difference": 1.45, "mean_absolute_difference_as_percent_of_the_mean_size": 163.3, "mean_absolute_difference_in_changes_between_members_as_percent_of_their_mean_size": 22.4}, "ωB97M-V on a cluster against r²SCAN+rVV10": {"on_each_member's_sign": {"agree": 2, "disagree": 0}, "on_each_pair's_order": {"agree": 1, "disagree": 0}, "mean_difference": 0.055, "mean_absolute_difference_as_percent_of_the_mean_size": 6.2, "mean_absolute_difference_in_changes_between_members_as_percent_of_their_mean_size": 8.2}}}, {"quantity": "the adsorption energy, in eV", "methods_and_checks": ["Plane-wave PAW DFT on slabs in VASP 6.6.1, with no zero-point terms. A learned potential proposed the structures, r²SCAN+rVV10 converged them, and any other method is a single point on those. This sort of step missed our check against measurements. Against 4 measured apparent activation energies, of silanes with silica's OH and of water with Al–CH₃, with zero-point terms added, r²SCAN+rVV10 was off by 0.27 eV on average (31% of their mean size), and too low in 2. On the same structures the error was 0.26 eV (30%) in HSE06-D3(BJ), 0.28 eV (33%) in rev-vdW-DF2, 0.48 eV (56%) in RPBE. Of 5 differences over 0.3 eV between those cases, r²SCAN+rVV10 had the right sign in 3, and was off by 0.45 eV (55%) on average. One reference was measured in supercritical CO₂, and one is our slope through two measured rates. No barrier of a metal precursor, or on a nitride, was checked. As a rough test of energies, one molecule's ligand exchanges in r²SCAN+rVV10 released this share of a whole cycle's measured heat, which includes the film's condensation: 72% for Al₂O₃. These checks, and any counts of repeated searches, are from calculations in our DFT code, another code. On our DFT code's structures for 81 cases, VASP's barriers and energies differed from that code's by a mean 0.016 eV in r²SCAN+rVV10 (1.4% of their mean size), by 0.009 eV or less in HSE06-D3(BJ) and RPBE (under 1%), and by 0.031 eV in rev-vdW-DF2 (3%). In the 38 quickest of 64 cases that were repeated whole, r²SCAN+rVV10's values differed by a median 0.013 eV (1%). But three of those searches ended with another path or site, and had values up to fourfold, or 1.5 eV, apart. RPBE has no dispersion term, so can put a state that dispersion binds, as it does a large adsorbed molecule, far too high. The methods' agreement is therefore also counted without it. A value “on a cluster” is a hybrid's on the slab, corrected to the named method on a cluster that is cut from it, and so isn't independent of that hybrid's."], "members": [{"member": "Si", "r²SCAN+rVV10": -1.07, "HSE06-D3(BJ)": -1.06, "rev-vdW-DF2": -0.99, "RPBE": 0.14, "ωB97M-V on a cluster": -1.07}, {"member": "Sn", "note": "Its own record lists a doubt.", "r²SCAN+rVV10": -1.35, "HSE06-D3(BJ)": -1.42, "rev-vdW-DF2": -1.33, "RPBE": -0.23, "ωB97M-V on a cluster": -1.42}], "agreement": {"margin": 0.03, "all methods but RPBE and ωB97M-V on a cluster": {"on_each_member's_sign": {"agree": 2, "disagree": 0}, "on_each_pair's_order": {"agree": 1, "disagree": 0}}, "all methods": {"on_each_member's_sign": {"agree": 1, "disagree": 1}, "on_each_pair's_order": {"agree": 1, "disagree": 0}}, "HSE06-D3(BJ) against r²SCAN+rVV10": {"on_each_member's_sign": {"agree": 2, "disagree": 0}, "on_each_pair's_order": {"agree": 1, "disagree": 0}, "mean_difference": -0.03, "mean_absolute_difference_as_percent_of_the_mean_size": 3.3, "mean_absolute_difference_in_changes_between_members_as_percent_of_their_mean_size": 28.6}, "rev-vdW-DF2 against r²SCAN+rVV10": {"on_each_member's_sign": {"agree": 2, "disagree": 0}, "on_each_pair's_order": {"agree": 1, "disagree": 0}, "mean_difference": 0.05, "mean_absolute_difference_as_percent_of_the_mean_size": 4.1, "mean_absolute_difference_in_changes_between_members_as_percent_of_their_mean_size": 21.4}, "RPBE against r²SCAN+rVV10": {"on_each_member's_sign": {"agree": 1, "disagree": 1}, "on_each_pair's_order": {"agree": 1, "disagree": 0}, "mean_difference": 1.17, "mean_absolute_difference_as_percent_of_the_mean_size": 96.3, "mean_absolute_difference_in_changes_between_members_as_percent_of_their_mean_size": 32.1}, "ωB97M-V on a cluster against r²SCAN+rVV10": {"on_each_member's_sign": {"agree": 2, "disagree": 0}, "on_each_pair's_order": {"agree": 1, "disagree": 0}, "mean_difference": -0.035, "mean_absolute_difference_as_percent_of_the_mean_size": 2.9, "mean_absolute_difference_in_changes_between_members_as_percent_of_their_mean_size": 25.0}}}, {"quantity": "the reaction energy, in eV", "methods_and_checks": ["Plane-wave PAW DFT on slabs in VASP 6.6.1, with no zero-point terms. A learned potential proposed the structures, r²SCAN+rVV10 converged them, and any other method is a single point on those. This sort of step missed our check against measurements. Against 4 measured apparent activation energies, of silanes with silica's OH and of water with Al–CH₃, with zero-point terms added, r²SCAN+rVV10 was off by 0.27 eV on average (31% of their mean size), and too low in 2. On the same structures the error was 0.26 eV (30%) in HSE06-D3(BJ), 0.28 eV (33%) in rev-vdW-DF2, 0.48 eV (56%) in RPBE. Of 5 differences over 0.3 eV between those cases, r²SCAN+rVV10 had the right sign in 3, and was off by 0.45 eV (55%) on average. One reference was measured in supercritical CO₂, and one is our slope through two measured rates. No barrier of a metal precursor, or on a nitride, was checked. As a rough test of energies, one molecule's ligand exchanges in r²SCAN+rVV10 released this share of a whole cycle's measured heat, which includes the film's condensation: 72% for Al₂O₃. These checks, and any counts of repeated searches, are from calculations in our DFT code, another code. On our DFT code's structures for 81 cases, VASP's barriers and energies differed from that code's by a mean 0.016 eV in r²SCAN+rVV10 (1.4% of their mean size), by 0.009 eV or less in HSE06-D3(BJ) and RPBE (under 1%), and by 0.031 eV in rev-vdW-DF2 (3%). In the 38 quickest of 64 cases that were repeated whole, r²SCAN+rVV10's values differed by a median 0.013 eV (1%). But three of those searches ended with another path or site, and had values up to fourfold, or 1.5 eV, apart. RPBE has no dispersion term, so can put a state that dispersion binds, as it does a large adsorbed molecule, far too high. The methods' agreement is therefore also counted without it. A value “on a cluster” is a hybrid's on the slab, corrected to the named method on a cluster that is cut from it, and so isn't independent of that hybrid's."], "members": [{"member": "Si", "r²SCAN+rVV10": -1.38, "HSE06-D3(BJ)": -1.41, "rev-vdW-DF2": -1.28, "RPBE": -0.75}, {"member": "Sn", "note": "Its own record lists a doubt. In RPBE another of its products lies lower.", "r²SCAN+rVV10": -1.48, "HSE06-D3(BJ)": -1.52, "rev-vdW-DF2": -1.39, "RPBE": -0.68}], "agreement": {"margin": 0.03, "all methods but RPBE": {"on_each_member's_sign": {"agree": 2, "disagree": 0}, "on_each_pair's_order": {"agree": 1, "disagree": 0}}, "all methods": {"on_each_member's_sign": {"agree": 2, "disagree": 0}, "on_each_pair's_order": {"agree": 0, "disagree": 1}}, "HSE06-D3(BJ) against r²SCAN+rVV10": {"on_each_member's_sign": {"agree": 2, "disagree": 0}, "on_each_pair's_order": {"agree": 1, "disagree": 0}, "mean_difference": -0.035, "mean_absolute_difference_as_percent_of_the_mean_size": 2.4, "mean_absolute_difference_in_changes_between_members_as_percent_of_their_mean_size": 10.0}, "rev-vdW-DF2 against r²SCAN+rVV10": {"on_each_member's_sign": {"agree": 2, "disagree": 0}, "on_each_pair's_order": {"agree": 1, "disagree": 0}, "mean_difference": 0.095, "mean_absolute_difference_as_percent_of_the_mean_size": 6.6, "mean_absolute_difference_in_changes_between_members_as_percent_of_their_mean_size": 10.0}, "RPBE against r²SCAN+rVV10": {"on_each_member's_sign": {"agree": 2, "disagree": 0}, "on_each_pair's_order": {"agree": 0, "disagree": 1}, "mean_difference": 0.715, "mean_absolute_difference_as_percent_of_the_mean_size": 50.0, "mean_absolute_difference_in_changes_between_members_as_percent_of_their_mean_size": 170.0}}}]}